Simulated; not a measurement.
{"formula": "PbS", "space_group": "Fm-3m", "property": "a calculation that gave no result", "of": "the volume at which its energy is least, and the bulk modulus", "method": {"name": "AFQMC on the volume, starting from the crystal as relaxed in r²SCAN+rVV10", "program": "Our DFT code; VASP 6.6.1", "in_general": "Auxiliary-field quantum Monte Carlo (AFQMC), without a constraint, in a supercell of up to 168 electrons, carried to the infinite crystal by Hartree–Fock and the random-phase approximation (RPA). It takes three volumes, without vibrations. For twelve simple crystals its volumes lay 0.9% above the measurements in Goldzak et al. (2022) on average, and r²SCAN's 1.2%. Its bulk moduli missed by 2% (at most 8%), and r²SCAN's by 3%. Our DFT code does the random walk, with harder atomic datasets than a ground state's, at their own cutoff. VASP gives Hartree–Fock and the RPA. Our own scripts choose the supercells, extrapolate in the basis and the k-mesh, and add the parts."}, "notes": ["Its times may leave out other runs that it had begun."], "structure": {"cell": {"a": 5.941}, "sites": [["Pb", "4a", 0, 0, 0], ["S", "4b", 0.5, 0.5, 0.5]], "relaxed_in": "r²SCAN+rVV10", "starting_structure": "a measured one from the Crystallography Open Database"}, "notes_on_the_results": {"notes": ["Starting from PBEsol's orbitals, Hartree–Fock gives it a gap of only 0.8 eV on one k-mesh, and this set-up takes the RPA on its orbitals only from a gap of 2 eV."]}, "run_times": {"this_calculation": ["Our DFT code, PBEsol ground state (2 atoms, 80 k-points): 1 s on 4 vCPUs (Intel Xeon).", "Our DFT code, r²SCAN+rVV10 relaxation in a fixed cell, 3 runs (2 atoms, 9×9×9 k-mesh, 1 step): 3 to 8 s each on 4 vCPUs (Intel Xeon), summing to 14 s."]}}